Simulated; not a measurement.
{"property": "binding energies and charge levels of a defect pair", "host": "silicon", "formula": "Si", "space_group": "Fd-3m", "defect": "Bi on a site of Si next to S on a site of Si", "symbol": "Bi_Si–S_Si", "method": "The defects' values and the gaps are calculated by DFT, and not measured. The main ones are the hybrid HSE06's, with r²SCAN's beside them where those were obtained. The program is the DFT code, a plane-wave PAW code, at 420 eV, with one mean-value k-point in each supercell. In every functional the cell is held at r²SCAN's lattice, and the host's sites and the distances between them are r²SCAN's. At each charge r²SCAN relaxed many starts in the small cell (sites, bonds made or broken, spins and random moves), and the best of those in the main cell. HSE06 then relaxed the best few at the charges that might be stable, with further starts where a carrier might settle on one atom. In the main cell the lowest states' energies add r²SCAN's change from that k-point to a 2×2×2 mesh. Charged cells have Kumagai and Oba's correction (Phys. Rev. B 89, 195205), by our own code, with the static permittivity. Band edges are the perfect crystal's in the same functional, a hybrid's from a coarse mesh plus r²SCAN's change to a fine one, and they aren't shifted to the measured gap. As a check of the size, r²SCAN's lowest structures were relaxed again in the large cell. There is no spin–orbit coupling, dispersion term or vibrational energy. Each run's spin is collinear and fixed. Open shells with no net spin were tried only on dangling bonds in a covalent crystal, or where some moments had turned over by themselves. Holes on separate anions were mostly tried only with parallel spins, so their net spin is undecided.", "known_error": "Against 60 measured levels of pairs, most of them in Si and none a deep one in an oxide, this method's HSE06 missed by 0.09 eV on average and by at most 0.42, so close levels or spins may be in the wrong order, and 14 of the 60 came out metastable or at or beyond a band's edge. Against 18 measured binding energies HSE06 missed by 0.21 eV on average and by at most 0.74, nearly always binding too strongly. Other functionals' values weren't checked against measurements. Levels in wide-gap oxides and nitrides are probably less sure, since they move with the share of exact exchange. The large cell moved about 95% of r²SCAN's levels and bindings by 0.09 eV or less, though it tends to move a layered host's further. Searching 61 defects again, with three times the random moves, found a lower state in HSE06 for 5 of them, by 0.2 to 0.5 eV, and at 7 of 183 stable charges.", "definitions": "The two parts are nearest neighbours of their kinds of site, and an interstitial lies beside its partner or on an atom beside it. A binding energy is the separate parts' energy less the pair's, so it's positive where they attract. At a fixed charge the parts share it in the cheapest way that their counted states allow, which may leave a hole (h⁺) or an electron (e⁻) to the crystal. At a given Fermi level each has its own stable charge, and electrons come and go at that level. A neutral defect is the lowest of its neutral state and its charged ones with their carriers given to the crystal, at the band's edge or self-trapped. Each charge has the lowest sites, shape and spin that were found for it, so a level may join states on unlike sites. Levels are thermodynamic. Stable charges, structures and unlabelled values are HSE06's. A level at or just beyond an edge is of a localised state, and may lie inside the real gap, above all where HSE06's is too narrow. Another functional's values are for the same charges, from its own valence band, and may lie outside its own gap. They're left out where no such state was obtained in it, or its lowest isn't counted. A state isn't counted if a carrier has over 30% of its weight spread on the far half of the atoms, so shallow, hydrogen-like levels are missing, and such a donor or acceptor shows as charged across the gap. Nor is one in which the host breaks down at an extreme charge, by joining its anions with more holes than the parts bring or by further atoms leaving their sites, though most that have a milder charge's shape do count, as do most pairs with v_O at +2. Such states weren't searched in full. A state's energy is its cell's less the perfect cell's, with its electrons exchanged at the valence band's top and no reservoir for its atoms. Its nearest atoms are in Å from its middle. An atom's moment is the spin in its share of the cell, which can be a neighbour's dangling bond's. A small v is a vacancy.", "notes_with_values_in_HSE06_unless_they_name_another_method": [], "band_gap_eV": {"HSE06": 1.14, "r2SCAN": 0.77}, "binding_energies": {"at_fixed_charge": [{"reaction": "Bi_Si(+1) + S_Si(0) → Bi_Si–S_Si(+1)", "binding_eV": {"HSE06": 1.35, "r2SCAN": 1.18, "r2SCAN_in_the_large_cell": 1.18}}, {"reaction": "Bi_Si(0) + S_Si(0) → Bi_Si–S_Si(0)", "binding_eV": {"HSE06": 1.41}}], "by_fermi_level_in_HSE06": [{"fermi_level": "the valence band's top", "reaction": "Bi_Si(+1) + S_Si(+2) + 2 e⁻ → Bi_Si–S_Si(+1)", "binding_eV": {"HSE06": -0.09}}, {"fermi_level": "mid-gap", "reaction": "Bi_Si(+1) + S_Si(+1) + e⁻ → Bi_Si–S_Si(+1)", "binding_eV": {"HSE06": 1.02}}, {"fermi_level": "the conduction band's bottom", "reaction": "Bi_Si(0) + S_Si(0) → Bi_Si–S_Si(0)", "binding_eV": {"HSE06": 1.41}}], "between_neutral_defects_in_HSE06": {"binding_eV": {"HSE06": 1.41}, "with_their_carriers_in_the_crystal": []}}, "stable_charges_in_HSE06": [1, 0], "charge_transition_levels": [{"transition": "(+1/0)", "above_valence_band_eV": {"HSE06": 1.04, "r2SCAN": 0.7, "r2SCAN_in_the_large_cell": 0.69}, "below_conduction_band_in_HSE06_eV": 0.1}], "parts_alone": {"Bi_Si": {"stable_charges_in_HSE06": [1, 0], "charge_transition_levels": [{"transition": "(+1/0)", "above_valence_band_eV": {"HSE06": 1.1}, "below_conduction_band_in_HSE06_eV": 0.04}]}, "S_Si": {"stable_charges_in_HSE06": [2, 1, 0], "charge_transition_levels": [{"transition": "(+2/+1)", "above_valence_band_eV": {"HSE06": 0.54, "r2SCAN": 0.22, "r2SCAN_in_the_large_cell": 0.22}, "below_conduction_band_in_HSE06_eV": 0.61}, {"transition": "(+1/0)", "above_valence_band_eV": {"HSE06": 0.91, "r2SCAN": 0.58, "r2SCAN_in_the_large_cell": 0.57}, "below_conduction_band_in_HSE06_eV": 0.24}]}}, "states": [{"method": "HSE06, with r²SCAN's change to the finer mesh in its energy", "charge": 3, "stable_for_fermi_levels_eV": null, "net_spin_μB": 0, "structure": "One Bi lies on a 4-fold site of Si, with 3 Si at 2.63 Å and 1 S at 2.77 Å. One S lies on a 4-fold site of Si, with 3 Si at 2.38 to 2.39 Å and 1 Bi at 2.77 Å. Those two atoms are 2.77 Å apart.", "energy_eV": {"HSE06": -12028.518}, "of_which_Kumagai_Oba_correction_eV": 1.113}, {"method": "HSE06, with r²SCAN's change to the finer mesh in its energy", "charge": 2, "stable_for_fermi_levels_eV": null, "net_spin_μB": 1, "structure": "One Bi lies on a 4-fold site of Si, with 3 Si at 2.61 Å and 1 S at 2.96 Å. One S lies 0.49 Å from a 4-fold site of Si, with 3 Si at 2.32 Å and 1 Bi at 2.96 Å. Those two atoms are 2.96 Å apart. Its largest moments, in μB, are 0.39 on Bi and 0.14 on S.", "energy_eV": {"HSE06": -12028.856}, "of_which_Kumagai_Oba_correction_eV": 0.54}, {"method": "HSE06, with r²SCAN's change to the finer mesh in its energy", "charge": 1, "stable_for_fermi_levels_eV": [0.0, 1.04], "net_spin_μB": 0, "structure": "One Bi lies on a 4-fold site of Si, with 3 Si at 2.62 to 2.63 Å and 1 S at 3.17 Å. One S lies between the sites, with 3 Si at 2.29 to 2.30 Å. A 4-fold site of Si is empty, 2.11 Å from the Bi and 1.06 Å from the S. Those two atoms are 3.17 Å apart.", "energy_eV": {"HSE06": -12029.082}, "of_which_Kumagai_Oba_correction_eV": 0.167, "nearest_atoms": ["Bi 1.01 -1.02 -1.01", "S -0.81 0.82 0.81", "Si 1.14 1.67 1.66", "Si -1.67 1.67 -1.14", "Si -1.66 -1.14 1.66", "Si -0.24 -2.64 -2.64", "Si 2.65 -2.64 0.24", "Si 2.64 0.24 -2.64", "Si -3.01 3.01 0.23", "Si -0.23 3.01 3.01", "Si -3.01 0.23 3.01"]}, {"method": "HSE06, with r²SCAN's change to the finer mesh in its energy", "charge": 0, "stable_for_fermi_levels_eV": [1.04, 1.14], "net_spin_μB": 1, "structure": "One Bi lies on a 4-fold site of Si, with 3 Si at 2.62 to 2.63 Å and 1 S at 3.11 Å. One S lies 0.99 Å from a 4-fold site of Si, with 3 Si at 2.29 to 2.33 Å. Those two atoms are 3.11 Å apart. Its largest moments, in μB, are 0.13 on Si and 0.12 on Si.", "energy_eV": {"HSE06": -12028.037}, "of_which_Kumagai_Oba_correction_eV": 0, "nearest_atoms": ["Bi -0.90 0.90 0.89", "S 0.90 -0.90 -0.89", "Si 1.78 1.01 -1.78", "Si 1.82 -1.78 1.06", "Si -1.06 -1.78 -1.82", "Si -2.53 2.52 -0.37", "Si 0.37 2.52 2.53", "Si -2.52 -0.37 2.52", "Si 3.12 -3.11 -0.34", "Si 0.34 -3.11 -3.12", "Si 3.12 -0.35 -3.12"]}, {"method": "HSE06, with r²SCAN's change to the finer mesh in its energy", "charge": -1, "stable_for_fermi_levels_eV": null, "net_spin_μB": 0, "structure": "One Bi lies on a 4-fold site of Si, with 3 Si at 2.62 to 2.63 Å and 1 S at 3.09 Å. One S lies 0.99 Å from a 4-fold site of Si, with 3 Si at 2.29 to 2.35 Å. Those two atoms are 3.09 Å apart.", "energy_eV": {"HSE06": -12026.739}, "of_which_Kumagai_Oba_correction_eV": 0.006}], "search": {"charges_tried": [-3, -2, -1, 0, 1, 2, 3, 4, 5], "r2SCAN_relaxations_in_the_small_cell": 459, "r2SCAN_relaxations_in_the_main_cell": 37, "HSE06_relaxations": 9}, "host_crystal": {"lattice": "relaxed in r²SCAN", "primitive_cell_Å": ["0.0000 2.7221 -2.7221", "-2.7221 -2.7221 0.0000", "0.0000 2.7221 2.7221"], "atoms_Å": ["Si -2.0415 0.6805 -2.0416", "Si -0.6805 2.0416 2.0416"], "static_permittivity_in_r2SCAN_xx_yy_zz": [11.7, 11.7, 11.7], "supercells": {"small": {"atoms": 64, "nearest_image_Å": 10.9}, "main": {"atoms": 216, "nearest_image_Å": 16.3, "matrix": [[-3, -6, -3], [-3, 0, 3], [-3, 0, -3]], "k_point": [0.23, -0.23, -0.25]}, "large": {"atoms": 512, "nearest_image_Å": 21.8}}}, "run_times": ["search of many r²SCAN relaxations, four at a time, in the small cell, 13 runs (64 atoms): 522 to 1,122 s each on 16 vCPUs (AMD EPYC, Intel Xeon).", "r²SCAN relaxation, in the main cell, 41 runs: 70 to 834 s each on 8 vCPUs (AMD EPYC).", "HSE06 band edges, in the primitive cell (2 atoms): 7 s on 32 vCPUs (AMD EPYC).", "r²SCAN band edges, in the primitive cell, 2 runs (2 atoms): 6 to 14 s each on 32 vCPUs (AMD EPYC).", "HSE06 relaxation, in the main cell, 10 runs: 7 to 18 s each on one H100.", "r²SCAN single point, in the main cell on 2×2×2 k-points, 17 runs: 87 to 283 s each on 16 vCPUs (AMD EPYC).", "r²SCAN single point, in the main cell, 6 runs: 56 to 124 s each on 8 vCPUs (AMD EPYC).", "r²SCAN relaxation, in the large cell: 113 s on 32 vCPUs (AMD EPYC).", "r²SCAN relaxation, in the large cell, 4 runs: 9 to 22 s each on one H100."]}